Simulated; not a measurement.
{"formula": "C18H14BrNO", "space_group": "P2_1", "property": "effective masses", "method": {"name": "r²SCAN+rVV10 without spin–orbit coupling or phonons, as the bare bands' conductivity masses, averaged over each edge's carriers at 300 K", "program": "The DFT code and BoltzTraP2 26.3.1", "known_error": "We have no test on crystals of molecules, whose masses depend strongly on the functional, and whose real carriers often hop as small polarons."}, "notes": ["A carrier's mass is the harmonic mean over directions.", "The distance to the next band is the least at one k-point, among the states within 0.1 eV of the edge.", "Values are capped at 50 mₑ. A heavier mass is only rough, and the interpolation's noise can make it far too light.", "Coordinates of k are in the reciprocal axes of the conventional cell."], "caution": "The crystal's structure or ground state is in some doubt; see the notes after the results.", "values": {"electron_mass_mₑ": 2.0, "electron_masses_by_direction_mₑ": {"along a": 0.72, "along b": 11, "normal to the ab plane": "over 50"}, "electron_density_of_states_mass_mₑ": 5.6, "effective_density_of_conduction_states_at_300_K_per_cm3": 3.3e+20, "conduction_bottom_at": "zone-boundary point k = (0, 0.5, 0.5)", "distance_to_the_next_conduction_band_eV": 0.0, "hole_mass_mₑ": 2.0, "hole_masses_by_direction_mₑ": {"along a": 0.66, "along b": "over 50", "normal to the ab plane": "over 50"}, "hole_density_of_states_mass_mₑ": 5.8, "effective_density_of_valence_states_at_300_K_per_cm3": 3.5e+20, "valence_top_at": "Γ", "distance_to_the_next_valence_band_eV": 0.0}, "structure": {"cell": {"a": 6.067, "b": 8.544, "c": 13.38, "beta": 98.04}, "sites": [["C", "2a", 0.0154, 0, 0.207], ["C", "2a", 0.0874, 0.2553, 0.4617], ["C", "2a", 0.111, 0.008, 0.1174], ["C", "2a", 0.1177, 0.8988, 0.282], ["C", "2a", 0.1502, 0.1566, 0.5418], ["C", "2a", 0.1501, 0.3693, 0.2991], ["C", "2a", 0.2175, 0.2696, 0.3826], ["C", "2a", 0.2774, 0.5852, 0.7073], ["C", "2a", 0.2701, 0.3808, 0.2205], ["C", "2a", 0.2956, 0.9204, 0.1024], ["C", "2a", 0.2997, 0.8088, 0.267], ["C", "2a", 0.3489, 0.0708, 0.5457], ["C", "2a", 0.3918, 0.8175, 0.1771], ["C", "2a", 0.4156, 0.179, 0.3845], ["C", "2a", 0.4123, 0.2201, 0.8405], ["C", "2a", 0.4623, 0.6867, 0.7], ["C", "2a", 0.4638, 0.2892, 0.2193], ["C", "2a", 0.4787, 0.0822, 0.4694], ["H", "2a", 0.065, 0.8231, 0.5424], ["H", "2a", -0.0037, 0.4348, 0.2973], ["H", "2a", 0.0574, 0.8942, 0.3544], ["H", "2a", 0.0474, 0.1453, 0.6015], ["H", "2a", 0.2164, 0.4548, 0.1559], ["H", "2a", 0.2356, 0.4981, 0.6481], ["H", "2a", 0.3012, 0.7231, 0.8497], ["H", "2a", 0.304, 0.2836, 0.8849], ["H", "2a", 0.3647, 0.9311, 0.0323], ["H", "2a", 0.3754, 0.7329, 0.3272], ["H", "2a", 0.3146, 0.1842, 0.7694], ["H", "2a", 0.4017, -0.0056, 0.6094], ["H", "2a", 0.3701, 0.5134, 0.5245], ["H", "2a", 0.4652, 0.1137, 0.8827], ["O", "2a", 0.4318, 0.8006, 0.861], ["N", "2a", 0.1665, 0.5944, 0.7832], ["Br", "2a", 0.0167, 0.6438, 0.9869]], "relaxed_in": "r²SCAN+rVV10", "starting_structure": "a measured one from the Crystallography Open Database"}, "ground_state": {"method": "r²SCAN+rVV10", "program": "dft", "energy_above_hull_meV_per_atom": 215, "magnetic_order": "none"}, "notes_on_the_results": {"notes": ["Electrons, whose edge lies at the zone-boundary point k = (0, 0.5, 0.5): 0.72 mₑ along a, 11.3 along b and 120 normal to the ab plane, with a harmonic mean of 2.03. Their density-of-states mass, with all bands and valleys, is 5.60 mₑ. Two bands meet at the edge, to within 5 meV.", "Holes, whose edge lies at Γ: 0.66 mₑ along a, 82 along b and 960 normal to the ab plane, with a harmonic mean of 1.97. Their density-of-states mass, with all bands and valleys, is 5.80 mₑ. At the edge's own wavevector, the next band lies 0.04 eV lower. Among the states within 0.1 eV of the edge, that vertical distance falls to zero.", "The remaining notes are on the crystal's structure and ground state.", "Its volume ends 6% smaller than in the measured structure from which it began. The calculation leaves out thermal and zero-point expansion.", "In our tests on crystals of molecules, so narrow a gap in r²SCAN+rVV10 was typically 25 to 40% narrower than HSE06's, which may itself be too narrow."]}, "run_times": {"this_property": ["r²SCAN+rVV10 single point with band energies, 6 runs (70 atoms, 16 k-points): from 15 s (bands at 1 k-point) to 5.2 min (bands at 320 k-points) on 16 vCPUs (Intel Xeon), summing to 13 min.", "BoltzTraP2, band interpolation and Boltzmann transport (70 atoms, 4 bands, 346 irreducible k-points): 2 s on 4 vCPUs (Intel Xeon).", "Together these used 3.5 vCPU-hours."]}}